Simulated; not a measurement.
{"formula": "CsNaTiO3", "space_group": "Cmcm", "property": "point defect", "of": {"defect": "Na vacancy"}, "method": {"name": "r²SCAN supercell at one k-point, searched from several starting structures in PBEsol, corrected for its size, and set against HSE06's band edges", "program": "VASP 6.6.1, with our DFT code for the band edges and the permittivity, and pydefect 0.10.1 for the correction", "known_error": "This sort of defect wasn't checked systematically, but donors' levels deeper than 0.1 eV were 0.4 eV from measured ones on average, and anion vacancies' 0.6 eV, and localised holes were up to 0.8 eV too deep; formation energies were 0.5 eV off for Schottky and Frenkel pairs, nearly all in halides, and a like calculation of neutral oxygen vacancies was 0.8 eV off."}, "notes": ["Charges from +1 to −1 were calculated, in a supercell of 72 atoms whose images lie 11.2 Å apart. There, at one mean-value k-point, away from Γ, VASP relaxed seven defect structures with PBEsol, and then, with r²SCAN, the best at each charge that the defect held. A relaxation stops, often at its first step in the second functional, once it is predicted to gain under 4 meV more in the first or 8 meV in the second, and that gain is counted. One that runs out of steps may have up to 50 meV left. The size correction (after Kumagai and Oba) uses a static permittivity of 7.4 to 16.1 by axis.", "In such a compound of Ti, HSE06's gap may be too wide as well as too narrow, and the levels' depths err with it. The edges' error also passes into the formation energies of charged states, and of those with a shallow or localised carrier.", "The remaining notes are on the crystal's structure and ground state.", "In a wide-gap oxide of Ti, V, Nb, Ta, Mo or W, the gap in r²SCAN is typically 0 to 15% below the measured edge of absorption, by our tests."], "caution": "Some of these results are doubtful; see the notes after them.", "values": {"host_band_gap_eV": 5.16, "stable_charges": [0, -1], "further_charges_may_be_stable": true, "transition_levels": [{"charges": "0/-1", "above_valence_band_eV": 1.15, "below_conduction_band_eV": 4.01, "kind": "hole localised at the defect"}], "formation_energy_with_fermi_level_at_valence_band_top_eV": {"+1": 1.75, "0": 1.64, "-1": 2.79}, "formation_energy_with_fermi_level_in_mid_gap_eV": 0.21, "growth_for_these_energies": {"favours_the_defect": "most", "chemical_potentials_from_elements_at_0_K_eV": {"Na": -2.27}, "in_equilibrium_with": ["O₂ gas at 1000 K and 1 bar", "solid Cs₂Ti₂O₅ (structure by analogy)"]}, "opposite_growth": {"chemical_potentials_from_elements_at_0_K_eV": {"Na": -0.11}, "in_equilibrium_with": ["elemental Cs", "solid Na₂TiO₃ from Alexandria"], "adds_to_formation_energy_eV": 2.15}, "unpaired_electrons": {"0": 1, "-1": 0}, "capture_of_a_carrier": {"charge_before": 0, "captures": "electron", "zero_phonon_line_eV": 4.01, "relaxation_energy_eV": 1.49, "mean_phonon_energy_meV": 60, "huang_rhys_factor": 24.8, "classical_barrier_to_nonradiative_capture_eV": 1.06, "emission_peak_if_radiative_eV": 2.52, "emission_width_at_300_K_eV": 0.78}}, "structure": {"cell": {"a": 6.007, "b": 11.207, "c": 5.627}, "sites": [["Cs", "4c", 0, 0.2317, 0.25], ["Na", "4c", 0, 0.9265, 0.25], ["Ti", "4c", 0, 0.5484, 0.25], ["O", "4c", 0, 0.7045, 0.25], ["O", "8e", 0.2885, 0, 0]], "relaxed_in": "r²SCAN", "starting_structure": "a calculated one from the Materials Project"}, "ground_state": {"method": "r²SCAN", "program": "our DFT code", "energy_above_hull_meV_per_atom": 0, "magnetic_order": "none"}, "notes_on_the_results": {"notes": ["Aligned by the mean electrostatic potential, HSE06's valence-band top lies 0.71 eV below r²SCAN's, and its conduction-band bottom 0.53 eV above r²SCAN's, whose gap is 3.92 eV with the supercell's settings. Unless it is said below, a deep level stays put while those edges move, so its depth changes by that edge's shift.", "At the level (0/−1) the hole is localised on a pair of O that were 2.52 Å apart. Its energy is taken from the orbital that it empties, in the distorted cell with that orbital filled, since r²SCAN would spread it out, and moves with the valence-band top from r²SCAN to HSE06. It isn't known whether the defect can turn positive, since no starting structure put a second hole into the first one's distortion.", "At a charge of −1, its 5 nearest O (at first 2.38 to 2.49 Å away) move about 0.15 Å outwards. At a charge of 0 the defect has the localised hole. It is shared by two O, which close from 2.52 to 2.21 Å and hold 43% and 41% of its orbital.", "At a charge of +1 it or the atoms near it can rearrange, but the best such structure that was found misses being stable by 0.11 eV where it comes nearest: its 5 nearest O (at first 2.38 to 2.49 Å away) move by up to 0.2 Å outwards and 0.6 Å inwards, and two O have formed a bond of 1.51 Å.", "At a charge of 0 the defect can capture an electron from the conduction-band bottom, which frees 4.01 eV. The atoms then move, by 3.5 amu^½ Å in mass-weighted distance, and give 1.49 eV to phonons, so the emission peaks at 2.52 eV. Of that relaxation, 0.34 eV is the correction for the cell's size, mostly for the ions' polarisation beyond it. The motion and its forces are only those within the cell. By the forces that set off that motion, the phonons' mean energy is 60 meV, and so the Huang–Rhys factor is 25. That makes the band 0.71 eV wide at half its height in the cold, and 0.78 eV at 300 K. The two states' parabolas cross 1.1 eV up, which is the classical barrier to capture without light. Any error in HSE06's gap passes into these energies. Stiff modes rule the phonons' mean energy, so the Huang–Rhys factor is a lower bound. The electron is taken from its band's edge, though by this method it first traps itself in this crystal, by 0.57 eV, which would lower the zero-phonon line by as much. In our tests in GaN, this method's emission peaks were 0.15 to 0.9 eV too low.", "By this method a hole also traps itself in the perfect crystal, by 0.64 eV, so no more than the rest of its depth binds it to the defect.", "O₂ is taken as no richer than at 1000 K and 1 bar, and all else is at 0 K. With the Fermi level less than 2.37 eV below the conduction-band bottom its energy is below zero, so it would form until it had pushed the Fermi level back."]}, "run_times": {"this_property": ["Our DFT code, r²SCAN single point (12 atoms, 48 k-points): 11 s on 4 vCPUs (Intel Xeon).", "Our DFT code, HSE06 single point with band energies, 2 runs (12 atoms, 36 k-points, bands at 1 k-point): 20 s each on 16 vCPUs (AMD EPYC).", "Our DFT code, r²SCAN single point with band energies (12 atoms, 90 k-points, bands at 4 k-points): 15 s on 4 vCPUs (Intel Xeon).", "Our DFT code, r²SCAN DFPT Γ-point phonons, permittivity and Born charges with their ground state (12 atoms, 48 k-points, further k-points of its own for the field's response): 19 s on 16 vCPUs (AMD EPYC).", "pydefect, finite-size charge corrections, 11 runs: 2 to 3 s each on 4 vCPUs, summing to 25 s.", "Its runs, timed or not, include those on the perfect crystal, and any on an element, but not those behind its hull of competing phases."]}}